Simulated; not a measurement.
{"series": "Ions by the loss of O from CoOFₙ, in the gas", "what_changes": "the number of F ligands, n", "about": "These values are gathered from the members' own records, and the series may have further members that aren't given here. A pair of members is compared in the methods that have both. The methods disagree on it if two put it in opposite orders, each by more than any stated margin, and it's otherwise too close to tell if one is within that margin. Signs are counted likewise. A percentage is null where the mean size is within the margin. Agreement between methods doesn't show that they're right.", "quantities": [{"quantity": "the threshold at 0 K of dissociative attachment, with the electron on what is lost, in eV", "methods_and_checks": ["A threshold is the least energy that an electron has to bring for the parts at rest, with no barrier or resonance calculated, and a negative one means that the step gives out energy. Single points in PySCF, in a triple-zeta basis with diffuse functions (quadruple zeta for CCSD(T)), on ωB97X-D3(BJ) structures, with a shared spin–orbit shift and, unless the value is vertical, zero-point energy. A member may never have been made. Each ion has the lowest form that any start reached. Other isomers weren't searched for, and may lie lower. Thresholds of attachment aren't checked against measurements."], "members": [{"member": "e⁻ + CoO → Co + O⁻", "note": "ωB97M-V is 0.51 eV from CCSD(T) for this value, so the main value is unsure. In the reference determinant of B2GP-PLYP-D3(BJ), CoO is a mixture of spins (⟨S²⟩ is 4.24, against 3.75 for a pure quartet), which makes B2GP-PLYP-D3(BJ) less sure.", "ωB97M-V": 2.59, "PBE0-D3(BJ)": 2.53, "r²SCAN-D4": 3.01, "B2GP-PLYP-D3(BJ)": 1.98, "CCSD(T)": 3.1}, {"member": "e⁻ + CoOF → CoF + O⁻", "note": "The methods disagree on the spin of CoF: the quintet is lower in B2GP-PLYP-D3(BJ), by up to 0.10 eV. The relaxed CoF is taken as the triplet in every method. ωB97M-V is 0.70 eV from CCSD(T) for this value, so the main value is unsure. Its own record has more doubts.", "ωB97M-V": 2.65, "PBE0-D3(BJ)": 3.02, "r²SCAN-D4": 3.52, "B2GP-PLYP-D3(BJ)": 3.4, "CCSD(T)": 3.35}, {"member": "e⁻ + CoOF2 → CoF2 + O⁻", "note": "ωB97M-V is 0.71 eV from CCSD(T) for this value, so the main value is unsure. CCSD(T) is unsure, since its triples move it by 0.98 eV for this value.", "ωB97M-V": -0.06, "PBE0-D3(BJ)": 0.31, "r²SCAN-D4": 1.53, "B2GP-PLYP-D3(BJ)": 1.04, "CCSD(T)": 0.65}], "agreement": {"margin": 0.05, "all methods": {"on_each_member's_sign": {"agree": 2, "disagree": 1}, "on_each_pair's_order": {"agree": 3, "disagree": 0}}, "PBE0-D3(BJ) against ωB97M-V": {"on_each_member's_sign": {"agree": 2, "disagree": 1}, "on_each_pair's_order": {"agree": 3, "disagree": 0}, "mean_difference": 0.227, "mean_absolute_difference_as_percent_of_the_mean_size": 15.1, "mean_absolute_difference_in_changes_between_members_as_percent_of_their_mean_size": 15.9}, "r²SCAN-D4 against ωB97M-V": {"on_each_member's_sign": {"agree": 2, "disagree": 1}, "on_each_pair's_order": {"agree": 3, "disagree": 0}, "mean_difference": 0.96, "mean_absolute_difference_as_percent_of_the_mean_size": 54.3, "mean_absolute_difference_in_changes_between_members_as_percent_of_their_mean_size": 43.2}, "B2GP-PLYP-D3(BJ) against ωB97M-V": {"on_each_member's_sign": {"agree": 2, "disagree": 1}, "on_each_pair's_order": {"agree": 3, "disagree": 0}, "mean_difference": 0.413, "mean_absolute_difference_as_percent_of_the_mean_size": 46.4, "mean_absolute_difference_in_changes_between_members_as_percent_of_their_mean_size": 63.1}, "CCSD(T) against ωB97M-V": {"on_each_member's_sign": {"agree": 2, "disagree": 1}, "on_each_pair's_order": {"agree": 3, "disagree": 0}, "mean_difference": 0.64, "mean_absolute_difference_as_percent_of_the_mean_size": 36.2, "mean_absolute_difference_in_changes_between_members_as_percent_of_their_mean_size": 7.4}}}, {"quantity": "the threshold at 0 K of dissociative ionisation, in eV", "methods_and_checks": ["A threshold is the least energy that an electron has to bring for the parts at rest, with no barrier or resonance calculated, and a negative one means that the step gives out energy. Single points in PySCF, in a triple-zeta basis with diffuse functions (quadruple zeta for CCSD(T)), on ωB97X-D3(BJ) structures, with a shared spin–orbit shift and, unless the value is vertical, zero-point energy. A member may never have been made. Each ion has the lowest form that any start reached. Other isomers weren't searched for, and may lie lower. The check that follows covers only the members that are marked as within it. On 16 measured thresholds of dissociative ionisation (of halomethanes, three hydrides and three carbonyls), ωB97M-V is off by a mean of 0.25 eV (2.1%), which passes the limit of 3% that was set beforehand, as do its trends."], "members": [{"member": "e⁻ + CoO → Co⁺ + O + 2 e⁻", "note": "ωB97M-V is 0.58 eV from CCSD(T) for this value, so the main value is unsure. CCSD(T) is unsure, since its triples move it by 0.93 eV for this value. Its own record has more doubts.", "ωB97M-V": 11.31, "PBE0-D3(BJ)": 11.52, "r²SCAN-D4": 12.48, "B2GP-PLYP-D3(BJ)": 10.78, "CCSD(T)": 11.89}, {"member": "e⁻ + CoOF → CoF⁺ + O + 2 e⁻", "note": "ωB97M-V is 0.48 eV from CCSD(T) for this value, so the main value is unsure. CCSD(T) is unsure, since its triples move it by 0.74 eV for this value.", "ωB97M-V": 12.82, "PBE0-D3(BJ)": 13.01, "r²SCAN-D4": 13.81, "B2GP-PLYP-D3(BJ)": 13.25, "CCSD(T)": 13.3}, {"member": "e⁻ + CoOF2 → CoF2⁺ + O + 2 e⁻", "note": "ωB97M-V is 0.54 eV from CCSD(T) for this value, so the main value is unsure. CCSD(T) is unsure, since its triples move it by 0.85 eV for this value.", "ωB97M-V": 12.66, "PBE0-D3(BJ)": 12.7, "r²SCAN-D4": 13.55, "B2GP-PLYP-D3(BJ)": 13.75, "CCSD(T)": 13.2}], "agreement": {"margin": 0.05, "all methods": {"on_each_member's_sign": {"agree": 3, "disagree": 0}, "on_each_pair's_order": {"agree": 2, "disagree": 1}}, "PBE0-D3(BJ) against ωB97M-V": {"on_each_member's_sign": {"agree": 3, "disagree": 0}, "on_each_pair's_order": {"agree": 3, "disagree": 0}, "mean_difference": 0.147, "mean_absolute_difference_as_percent_of_the_mean_size": 1.2, "mean_absolute_difference_in_changes_between_members_as_percent_of_their_mean_size": 11.3}, "r²SCAN-D4 against ωB97M-V": {"on_each_member's_sign": {"agree": 3, "disagree": 0}, "on_each_pair's_order": {"agree": 3, "disagree": 0}, "mean_difference": 1.02, "mean_absolute_difference_as_percent_of_the_mean_size": 8.3, "mean_absolute_difference_in_changes_between_members_as_percent_of_their_mean_size": 18.5}, "B2GP-PLYP-D3(BJ) against ωB97M-V": {"on_each_member's_sign": {"agree": 3, "disagree": 0}, "on_each_pair's_order": {"agree": 2, "disagree": 1}, "mean_difference": 0.33, "mean_absolute_difference_as_percent_of_the_mean_size": 5.6, "mean_absolute_difference_in_changes_between_members_as_percent_of_their_mean_size": 107.3}, "CCSD(T) against ωB97M-V": {"on_each_member's_sign": {"agree": 3, "disagree": 0}, "on_each_pair's_order": {"agree": 3, "disagree": 0}, "mean_difference": 0.533, "mean_absolute_difference_as_percent_of_the_mean_size": 4.3, "mean_absolute_difference_in_changes_between_members_as_percent_of_their_mean_size": 6.6}}}, {"quantity": "the threshold at 0 K of dissociative attachment, with the electron on what remains, in eV", "methods_and_checks": ["A threshold is the least energy that an electron has to bring for the parts at rest, with no barrier or resonance calculated, and a negative one means that the step gives out energy. Single points in PySCF, in a triple-zeta basis with diffuse functions (quadruple zeta for CCSD(T)), on ωB97X-D3(BJ) structures, with a shared spin–orbit shift and, unless the value is vertical, zero-point energy. A member may never have been made. Each ion has the lowest form that any start reached. Other isomers weren't searched for, and may lie lower. Thresholds of attachment aren't checked against measurements."], "members": [{"member": "e⁻ + CoO → Co⁻ + O", "note": "ωB97M-V is 0.36 eV from CCSD(T) for this value, so the main value is unsure. In the reference determinant of B2GP-PLYP-D3(BJ), CoO is a mixture of spins (⟨S²⟩ is 4.24, against 3.75 for a pure quartet), which makes B2GP-PLYP-D3(BJ) less sure.", "ωB97M-V": 3.06, "PBE0-D3(BJ)": 3.03, "r²SCAN-D4": 3.59, "B2GP-PLYP-D3(BJ)": 2.49, "CCSD(T)": 3.43}, {"member": "e⁻ + CoOF → CoF⁻ + O", "note": "ωB97M-V is 0.44 eV from CCSD(T) for this value, so the main value is unsure.", "ωB97M-V": 2.7, "PBE0-D3(BJ)": 2.9, "r²SCAN-D4": 3.48, "B2GP-PLYP-D3(BJ)": 3.2, "CCSD(T)": 3.14}, {"member": "e⁻ + CoOF2 → CoF2⁻ + O", "note": "ωB97M-V is 0.69 eV from CCSD(T) for this value, so the main value is unsure. CCSD(T) is unsure, since its triples move it by 0.89 eV for this value. Its own record has more doubts.", "ωB97M-V": -0.53, "PBE0-D3(BJ)": -0.15, "r²SCAN-D4": 0.92, "B2GP-PLYP-D3(BJ)": 0.74, "CCSD(T)": 0.15}], "agreement": {"margin": 0.05, "all methods": {"on_each_member's_sign": {"agree": 2, "disagree": 1}, "on_each_pair's_order": {"agree": 2, "disagree": 1}}, "PBE0-D3(BJ) against ωB97M-V": {"on_each_member's_sign": {"agree": 3, "disagree": 0}, "on_each_pair's_order": {"agree": 3, "disagree": 0}, "mean_difference": 0.183, "mean_absolute_difference_as_percent_of_the_mean_size": 9.7, "mean_absolute_difference_in_changes_between_members_as_percent_of_their_mean_size": 11.4}, "r²SCAN-D4 against ωB97M-V": {"on_each_member's_sign": {"agree": 2, "disagree": 1}, "on_each_pair's_order": {"agree": 3, "disagree": 0}, "mean_difference": 0.92, "mean_absolute_difference_as_percent_of_the_mean_size": 43.9, "mean_absolute_difference_in_changes_between_members_as_percent_of_their_mean_size": 25.6}, "B2GP-PLYP-D3(BJ) against ωB97M-V": {"on_each_member's_sign": {"agree": 2, "disagree": 1}, "on_each_pair's_order": {"agree": 2, "disagree": 1}, "mean_difference": 0.4, "mean_absolute_difference_as_percent_of_the_mean_size": 37.2, "mean_absolute_difference_in_changes_between_members_as_percent_of_their_mean_size": 51.3}, "CCSD(T) against ωB97M-V": {"on_each_member's_sign": {"agree": 2, "disagree": 1}, "on_each_pair's_order": {"agree": 3, "disagree": 0}, "mean_difference": 0.497, "mean_absolute_difference_as_percent_of_the_mean_size": 23.7, "mean_absolute_difference_in_changes_between_members_as_percent_of_their_mean_size": 8.6}}}]}